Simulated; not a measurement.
{"step": "BBB* → B2* + B*", "face": "γ-TiAl(110)", "about": "Part of a survey of atoms and small clusters of C, B, Si and P, some with N or O, which a precursor or co-reactant might leave in the thermal atomic layer deposition of TiAl on itself. The slab was cut from the crystal at rev-vdW-DF2's lattice (a = 2.808, c = 4.064 Å), and is 8.4 Å thick, with its lowest 57% of atoms held and Al outermost. Its indices are those of the usual four-atom cell, whose a is √2 times that one. In rev-vdW-DF2 it had the lowest surface energy, by only 1 to 3%, of 8 endings of 5 low-index faces that aren't polar, each in its smallest cell, at chemical potentials midway between those of the film's equilibria with its two neighbouring solids. In rev-vdW-DF2's tests of this slab with Cl, CO and an adatom, a finer k-mesh than the energies' moved an energy of adsorption by up to 0.02 eV (1.3%), a wider cell (where the site was the same) by 0.02 eV (1.4%), and more held layers by 0.09 eV (6.0%), where the percentages are of those energies' mean size. The film is taken to be this form of the crystal, though it may grow in another, or be amorphous. The clean slab has no moment in rev-vdW-DF2, but r²SCAN+rVV10 has a magnetic state that is 5 meV an atom lower, which isn't used.", "method": "Plane-wave PAW DFT in our DFT code. rev-vdW-DF2 made the structures and vibrations, from starts that learned potentials proposed, and r²SCAN+rVV10, optB88-vdW and RPBE are single points on those structures. optB88-vdW is close kin to rev-vdW-DF2, so their agreement shows little, and RPBE has no dispersion, so it binds large fragments too weakly. A star marks what is adsorbed. Each fragment is alone in its cell on a clean face, where a film that grows is crowded and rough. Energies are electronic, with no zero-point energy unless they say so. The slab is Al48Ti36, with its lowest 48 atoms held, in a cell of 1.37 nm² by 22.5 Å, with a dipole correction. Its k-mesh is 2×2 shifted for structures and 3×3 for energies, which are extrapolated from a Gaussian smearing of 0.2 eV. Each energy had a search for lower electronic states. rev-vdW-DF2's also tested for a magnet, and the other methods have spin only where it found one. Wavenumbers are with the slab held still, so by the reduced mass the stretch of a bond to one of its atoms is too low, by up to about half where that atom is much the lighter. Reactants and products are each at their lowest found, and apart, from runs that aren't among those timed here. Atoms count as bonded within 1.22 times the sum of their covalent radii plus 0.1 Å, and hollows of different stacking aren't told apart.", "search": "The learned potential PET-MAD began 18 scans and 40 guesses with the bonds half made, and refined the lowest, which it also tried at 24 other places. Another learned potential climbed from 32 copies of the lowest tops. DFT tried 1 of the lowest paths, and a lower one may exist. Moves between sites and conformers are taken to be faster than the step. One calculator jumped between all these structures, which is the likely cause of any warning on its trajectory's energy.", "known_errors": ["Against 15 barriers of small molecules on Ru, Rh, Ir and NiAl, derived from measurements (three are those of functionals that match molecular beams, one of them RPBE), the mean absolute error was 0.41 eV (46% of the mean size) in rev-vdW-DF2, 0.50 (55%) in r²SCAN+rVV10, 0.35 (39%) in optB88-vdW and 0.16 (18%) in RPBE. On average rev-vdW-DF2 put the 7 from the gas 0.56 eV (77%) too low, the 5 splittings on the surface 0.29 eV (31%) too low and the 3 recombinations 0.28 eV (22%) too high. In rev-vdW-DF2, 29 differences between them of over 0.2 eV (0.87 on average) were 58% off, and 86% had the right sign. So rev-vdW-DF2 missed our pass mark (0.2 eV and 25%, with differences under 50% off and 85% right in sign). RPBE met it. Trends between faces are barely tested. No measured case had a halogen, a precursor or a large ligand, or was on Mo or a silicide.", "No measured case had B, Si, P, a bare cluster or a C–C scission, and the error in an energy of formation grows with each atom.", "A random 162 steps were searched again on PET-MAD alone, about three times as hard and from another seed. In rev-vdW-DF2 its top was over 0.1 eV lower (about 14% of a typical barrier) in 24, and that much higher in 11. Only 10 of the lower ones were converged saddles that lead to the products, and those were at most 0.5 eV lower.", "As a test of the program alone, VASP made r²SCAN+rVV10 single points on the same structures for 1099 steps of smaller fragments without spin. Its barriers differed from our DFT code's by a mean 0.004 eV (0.6% of their mean size), and by at most 0.03."], "outcome": "The top is a saddle that was converged on DFT's forces, with a negative curvature along its mode. DFT relaxations from its two sides gave the structures before and after it. Those could stop at 0.05 eV/Å, so either may be a shelf and no true minimum.", "top_above_the_reactants_eV": {"rev-vdW-DF2": 1.27, "r²SCAN+rVV10": 1.48, "optB88-vdW": 1.26, "RPBE": 1.31, "range": "0.22 eV, 17% of their mean size (0.22 eV without RPBE)"}, "reaction_energy_eV": {"rev-vdW-DF2": 0.79, "r²SCAN+rVV10": 0.88, "optB88-vdW": 0.8, "RPBE": 0.84, "range": "0.09 eV, 11% of their mean size (0.09 eV without RPBE)", "signs": "agree"}, "rates": {"about": "By transition-state theory, at kT/h over the highest in free energy of the top and the two sides, with no tunnelling, diffusion or count of equivalent paths. Where two fragments meet, a constant is per site, and is to be multiplied by both coverages. The adsorbate's atoms vibrate harmonically on a rigid slab, with imaginary modes and those under 50 cm⁻¹ raised to that, which understates the entropy of what is loosely bound.", "°C": [200, 300, 400], "forward": {"rev-vdW-DF2_zero_point_change_to_the_top_eV": -0.07, "rev-vdW-DF2_prefactor_over_the_top_at_300_°C_per_s": "6.9e+12", "log10_rate_constant_per_s": {"rev-vdW-DF2": [0.0, 2.3, 3.9], "r²SCAN+rVV10": [-2.3, 0.4, 2.3], "optB88-vdW": [0.2, 2.4, 4.0], "RPBE": [-0.4, 2.0, 3.7], "range": [2.5, 2.0, 1.7], "range_without_RPBE": [2.5, 2.0, 1.7]}}, "backward": {"rev-vdW-DF2_zero_point_change_to_the_top_eV": -0.04, "rev-vdW-DF2_prefactor_over_the_top_at_300_°C_per_s": "1.0e+13", "log10_rate_constant_per_s": {"rev-vdW-DF2": [8.2, 9.1, 9.7], "r²SCAN+rVV10": [6.9, 8.0, 8.8], "optB88-vdW": [8.5, 9.3, 9.9], "RPBE": [8.4, 9.3, 9.9], "range": [1.6, 1.3, 1.1], "range_without_RPBE": [1.6, 1.3, 1.1]}}}, "in_rev-vdW-DF2": {"apart": {"BBB*": "B to 2 Al and 2 Ti (×2); B to 1 Ti", "B*": "B to 2 Al and 2 Ti", "B2*": "B to 2 Al and 2 Ti (×2)"}, "along_the_path": {"before": {"eV_against_the_top_on_the_structures_mesh": -0.39, "parting_B2–B3_Å": 1.77, "bonded": "B to 3 Al and 2 Ti; B to 2 Al and 2 Ti; B to 3 Al and 4 Ti"}, "top": {"eV_against_the_top_on_the_structures_mesh": 0.0, "parting_B2–B3_Å": 2.5, "bonded": "B to 3 Al and 2 Ti; B to 2 Al and 2 Ti; B to 3 Al and 4 Ti"}, "after": {"eV_against_the_top_on_the_structures_mesh": -0.36, "parting_B2–B3_Å": 3.29, "bonded": "B to 3 Al and 2 Ti (×2); B to 3 Al and 4 Ti"}}, "at_the_top": {"bonds_to_the_slab_Å": {"B1–Ti(s)": [2.19, 2.41], "B1–Al(s)": [2.21, 2.22, 2.4], "B2–Al(s)": [2.13, 2.17], "B2–Ti(s)": [2.18, 2.46], "B3–Al(s)": [2.14, 2.19, 2.47], "B3–Ti(s)": [2.31, 2.43, 2.44, 2.58]}, "own_bonds_Å": {"B1–B2": 1.73}, "bader_charge_e": "not given, as its basins were doubtful", "work_function_eV": {"clean": 4.29, "with_it": 4.31}, "d_band_centre_of_the_bonded_atoms_when_clean_eV": 1.13, "largest_move_of_a_slab_atom_Å": 1.44, "wavenumbers_cm-1": "81 292 338 387 451 484 522 562 737", "structure_Å": "B1 0.00 0.00 0.41; B2 -0.22 -1.71 0.44; B3 1.86 -2.57 -0.66; Ti(s) -0.12 1.86 -1.12; Ti(s) 0.10 -0.91 -1.57; Al(s) 1.77 -1.44 1.16; Al(s) 2.03 0.86 0.21; Al(s) -2.15 0.44 0.13; Ti(s) -0.16 -3.56 -1.18; Al(s) -2.28 -2.30 0.13; Al(s) 1.95 -2.36 -2.83; Ti(s) 3.94 -3.66 -1.32; Ti(s) 3.64 -0.97 -1.08; Al(s) 1.89 -4.97 -0.08"}}, "doubts": ["Some of these results are doubtful; see the notes after them."], "notes_on_the_results": {"doubts": ["On a rigid slab the saddle has no imaginary mode, so its lowest one is left out of the rates.", "The top moves an atom of the slab by 1.44 Å, so it doesn't simply lie on the face as that was cut."]}, "run_times": ["a search for a fragment's poses with the learned potential PET-MAD (87 atoms): 351 s on 16 vCPUs (AMD EPYC).", "a search for a step's saddles with the learned potential PET-MAD (87 atoms): 1,128 s on 16 vCPUs (Intel Xeon).", "rev-vdW-DF2 search for a saddle and its ends in our DFT code, with the learned potential PET-MAD choosing the steps (87 atoms): 245 s on 16 vCPUs (AMD EPYC).", "rev-vdW-DF2 relaxation of a slab in our DFT code (84 atoms): 24 s on 16 vCPUs (AMD EPYC).", "rev-vdW-DF2 single point on a slab in our DFT code, with a search for lower electronic states, 3 runs (84 to 87 atoms): 16 to 1,186 s each on 16 vCPUs (AMD EPYC, Intel Xeon).", "r²SCAN+rVV10 single point on a slab in our DFT code, with a search for lower electronic states, 2 runs (84 to 87 atoms): 80 to 128 s each on 16 vCPUs (AMD EPYC).", "optB88-vdW single point on a slab in our DFT code, with a search for lower electronic states, 2 runs (84 to 87 atoms): 35 to 59 s each on 16 vCPUs (AMD EPYC).", "RPBE single point on a slab in our DFT code, with a search for lower electronic states, 2 runs (84 to 87 atoms): 23 to 34 s each on 16 vCPUs (AMD EPYC).", "searches for saddles and their ends with a learned potential, and not DFT (87 atoms): 17 s on one shared H100.", "rev-vdW-DF2 force constants of an adsorbate by finite differences in our DFT code (87 atoms): 314 s on 16 vCPUs (AMD EPYC)."]}